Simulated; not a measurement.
{"formula": "MgCu5In2", "space_group": "P4/mmm", "property": "electric field gradients and quadrupole couplings", "method": {"name": "r²SCAN", "program": "dft", "known_error": "In our tests on 74 crystals, 83 quadrupole couplings of various elements lay typically 10% from the measured ones, and within 25% four times in five, though small ones can be far off."}, "notes": ["The gradients are for atoms at rest. Vzz is the tensor's principal value of largest size. A coupling is the size of eQVzz/h, for the isotope's tabulated quadrupole moment Q (Stone, IAEA, INDC(NDS)-0833, 2021). A site's number counts its element's sites in the structure's order.", "Spin–orbit coupling is left out, which can move the gradients at and beside In. In our tests it moved some heavy elements' by next to nothing, and Bi's in Bi₂Se₃ by over half.", "At Mg, In1 and In2, a coarser mesh of k-points may change the gradient by up to a quarter, or by 0.04 × 10²¹ V/m² where it is small."], "caution": "Some of these results are doubtful; see the notes after them.", "structure": {"cell": {"a": 4.368, "c": 6.178}, "sites": [["Mg", "1a", 0, 0, 0], ["Cu", "1d", 0.5, 0.5, 0.5], ["Cu", "4i", 0, 0.5, 0.2653], ["In", "1b", 0, 0, 0.5], ["In", "1c", 0.5, 0.5, 0]], "relaxed_in": "r²SCAN", "starting_structure": "a calculated one from the Open Quantum Materials Database"}, "values": {"sites": {"Mg": {"Vzz_1e21_V_per_m2": -0.27, "asymmetry": 0.0, "isotope": "25Mg", "quadrupole_coupling_size_MHz": 1.28, "highest_NQR_line_MHz": 0.384}, "Cu1": {"Vzz_1e21_V_per_m2": 0.67, "asymmetry": 0.0, "Vzz_axis": "along c", "isotope": "63Cu", "quadrupole_coupling_size_MHz": 3.54, "highest_NQR_line_MHz": 1.77}, "Cu2": {"Vzz_1e21_V_per_m2": -0.95, "asymmetry": 0.9, "Vzz_axis": "at right angles to c", "isotope": "63Cu", "quadrupole_coupling_size_MHz": 5.07, "highest_NQR_line_MHz": 2.85}, "In1": {"Vzz_1e21_V_per_m2": -1.71, "asymmetry": 0.0, "isotope": "115In", "quadrupole_coupling_size_MHz": 31.9, "highest_NQR_line_MHz": 5.31}, "In2": {"Vzz_1e21_V_per_m2": 1.63, "asymmetry": 0.0, "isotope": "115In", "quadrupole_coupling_size_MHz": 30.5, "highest_NQR_line_MHz": 5.08}}}, "ground_state": {"method": "r²SCAN", "program": "dft", "energy_above_hull_meV_per_atom": 80, "magnetic_order": "none"}, "notes_on_the_results": {"notes": ["At Cu1, a coarser mesh of k-points changes the gradient by 11%.", "At Cu2, a coarser mesh of k-points changes the gradient by 8%.", "By Löwdin's projections, Cu1's d orbitals hold 9.80 electrons, and dxy + dx²−y² − (dxz + dyz)/2 − dz² is 0.00, with z along the axis of Vzz; Cu2's d orbitals hold 9.80 electrons, and dxy + dx²−y² − (dxz + dyz)/2 − dz² is 0.00, with z along the axis of Vzz. These counts move charge from anions to cations, so they compare only between sites with like neighbours, and to about 0.03 electron. A positive imbalance makes Vzz more positive, but uneven p orbitals, which aren't counted, often outweigh it.", "Where the asymmetry is near 1, Vzz's sign and axis say little."]}, "run_times": {"this_property": ["r²SCAN single point with electric field gradients (8 atoms, 3,380 k-points): 17 s on 16 vCPUs (AMD EPYC).", "r²SCAN single point with electric field gradients (8 atoms, 1,694 k-points): 37 s on 4 vCPUs (AMD EPYC).", "r²SCAN single point (8 atoms, 720 k-points): 19 s on 4 vCPUs (AMD EPYC).", "Together these used 8.3 vCPU-minutes."]}}